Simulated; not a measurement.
{"formula": "TaPd12Au3", "space_group": "P4/mmm", "property": "electric field gradients and quadrupole couplings", "method": {"name": "r²SCAN", "program": "our DFT code", "known_error": "These runs use our DFT code's usual PAW data, as the ground state did."}, "notes": ["The gradients are for atoms at rest. Vzz is the tensor's principal value of largest size. A coupling is the size of eQVzz/h, for the isotope's tabulated quadrupole moment Q (Stone, IAEA, INDC(NDS)-0833, 2021). A site's number counts its element's sites in the structure's order.", "Spin–orbit coupling is left out, which can move the gradients at and beside Ta and Au. In our tests it moved some heavy elements' by next to nothing, and Bi's in Bi₂Se₃ by over half.", "The gradients are those of the magnetic state, whose order, uneven filling of the orbitals or slight distortion can give a site a gradient or an asymmetry that the structure's symmetry forbids. Where it makes a site's atoms differ, the largest is given. An NQR line leaves out the hyperfine field of that order, which would split it."], "caution": "Some of these results are doubtful; see the notes after them.", "values": {"sites": {"Ta": {"Vzz_1e21_V_per_m2": -3.14, "asymmetry": 0.0, "isotope": "181Ta", "quadrupole_coupling_size_MHz": 241, "highest_NQR_line_MHz": 51.5}, "Pd1": {"Vzz_1e21_V_per_m2": -9.19, "asymmetry": 0.0, "isotope": "105Pd", "quadrupole_coupling_size_MHz": 147, "highest_NQR_line_MHz": 44.0}, "Pd2": {"Vzz_1e21_V_per_m2": 4.5, "asymmetry": 0.0, "isotope": "105Pd", "quadrupole_coupling_size_MHz": 71.8, "highest_NQR_line_MHz": 21.5}, "Pd3": {"Vzz_1e21_V_per_m2": 2.12, "asymmetry": 0.0, "isotope": "105Pd", "quadrupole_coupling_size_MHz": 33.9, "highest_NQR_line_MHz": 10.2}, "Pd4": {"Vzz_1e21_V_per_m2": -5.49, "asymmetry": 0.11, "isotope": "105Pd", "quadrupole_coupling_size_MHz": 87.6, "highest_NQR_line_MHz": 26.2}, "Pd5": {"Vzz_1e21_V_per_m2": 2.5, "asymmetry": 0.61, "isotope": "105Pd", "quadrupole_coupling_size_MHz": 39.9, "highest_NQR_line_MHz": 11.3}, "Au1": {"Vzz_1e21_V_per_m2": 0.34, "asymmetry": 0.0, "Vzz_axis": "along c", "isotope": "197Au", "quadrupole_coupling_size_MHz": 4.52, "highest_NQR_line_MHz": 2.26}, "Au2": {"Vzz_1e21_V_per_m2": 2.63, "asymmetry": 0.0, "Vzz_axis": "along c", "isotope": "197Au", "quadrupole_coupling_size_MHz": 34.8, "highest_NQR_line_MHz": 17.4}}}, "structure": {"cell": {"a": 3.953, "c": 15.842}, "sites": [["Ta", "1a", 0, 0, 0], ["Pd", "1c", 0.5, 0.5, 0], ["Pd", "1d", 0.5, 0.5, 0.5], ["Pd", "2h", 0.5, 0.5, 0.2473], ["Pd", "4i", 0, 0.5, 0.1185], ["Pd", "4i", 0, 0.5, 0.3749], ["Au", "1b", 0, 0, 0.5], ["Au", "2g", 0, 0, 0.249]], "relaxed_in": "r²SCAN", "starting_structure": "a calculated one from the Alexandria database"}, "ground_state": {"method": "r²SCAN", "program": "our DFT code", "energy_above_hull_meV_per_atom": 22, "magnetic_order": "ferromagnetic", "kind_of_order_is_decided_in_this_method": false}, "notes_on_the_results": {"notes": ["By Löwdin's projections in our DFT code, Au1's d orbitals hold 9.70 electrons, and dxy + dx²−y² − (dxz + dyz)/2 − dz² is 0.00, with z along the axis of Vzz; Au2's d orbitals hold 9.72 electrons, and dxy + dx²−y² − (dxz + dyz)/2 − dz² is 0.00, with z along the axis of Vzz. These counts move charge from anions to cations, so they compare only between sites with like neighbours, and to about 0.03 electron. A positive imbalance makes Vzz more positive, but uneven p orbitals, which aren't counted, often outweigh it.", "The gradient at Pd1, Pd2, Pd3, Pd4 and Pd5 is what is left of large parts that cancel. In our repeats of gradients over 0.3 × 10²¹ V/m² that passed our other checks, our DFT code's and VASP's sizes differed by over a quarter at 3 of 36 sites of Pd.", "The gradient at Au1 and Au2 is less sure than the known error says. Those of linear gold(I) were 11 to 38% too small, and those of square-planar gold(III) up to 1.9 mm/s off, most of all where the measured one is near zero.", "At Ta, Pd1, Pd2, Pd3, Pd4 and Pd5, a coarser mesh of k-points may change the gradient by up to a quarter, or by 0.04 × 10²¹ V/m² where it is small.", "The remaining notes are on the crystal's structure and ground state.", "The magnetic order is undecided, since the lowest states are too close to rank with confidence. DFT often gives a metal weak moments that the real one lacks, so this one's may not be real."]}, "run_times": {"this_property": ["Our DFT code, r²SCAN single point with electric field gradients (16 atoms, 768 k-points, spin-polarised): 76 s on 16 vCPUs (Intel Xeon).", "Our DFT code, r²SCAN single point with electric field gradients on a coarser k-mesh as a check (16 atoms, 392 k-points, spin-polarised): 3.3 min on 4 vCPUs (Intel Xeon).", "Our DFT code, r²SCAN single point (16 atoms, 1,152 k-points, spin-polarised): 2.7 min on 16 vCPUs (Intel Xeon).", "Together these used 76 vCPU-minutes."]}}